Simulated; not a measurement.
{"formula": "PrRh2Ge2", "space_group": "I4/mmm", "property": "relaxed structure and formation energy", "method": {"name": "r²SCAN", "program": "our DFT code", "known_error": "On compounds of trivalent lanthanides with 4f in the core in our tests, it missed measured volumes by 1.5% and five formation enthalpies by 0.1 eV per atom on average. Its competing phases and elements may have used one too. Put on one zero, their energies agreed within 0.13 meV per atom in nine of ten, but about one magnetic run in fifty ended in another state."}, "notes": ["A learned potential took the relaxation's first steps, and DFT finished it. No distortion of lower symmetry was looked for, except any that an order of spins or orbitals brings, so the crystal may be unstable against one.", "The hull is built from a list of measured and predicted phases of these elements, in the same method. Most of those were relaxed by a learned potential and then loosely by DFT, which in a few left the potential's cell as it was.", "The states at the Fermi level are averaged over about 0.1 eV.", "The formation energy is relative to double hcp Pr, fcc Rh and diamond Ge.", "Pr is calculated as trivalent, with its 4f electrons held in the core, so their moment and levels are left out. Its PAW file is pslibrary's, regenerated with an added f projector that was set by agreement with VASP.", "Holding 4f in the core leaves false steps in formation energy from one lanthanide to the next. The energy above the hull mostly cancels these steps. A frozen 4f shell overstates the lanthanides' contraction. In our r²SCAN tests against measured cells, insulators' volumes were typically 2% too large with Pr or Nd and 1 to 2% too small with Dy to Tm, against 0.5% too large with Y, La or Lu."], "caution": "Some of these results are doubtful; see the notes after them.", "structure": {"cell": {"a": 4.165, "c": 10.539}, "sites": [["Pr", "2a", 0, 0, 0], ["Rh", "4d", 0, 0.5, 0.25], ["Ge", "4e", 0, 0, 0.3739]], "relaxed_in": "r²SCAN", "before_relaxation": {"source": "a measured one from the Crystallography Open Database", "space_group": "I4/mmm", "cell": {"a": 4.147, "c": 10.44}, "sites": [["Pr", "2a", 0, 0, 0], ["Rh", "4d", 0, 0.5, 0.25], ["Ge", "4e", 0, 0, 0.372]]}}, "values": {"formation_energy_eV_per_atom": -0.955, "energy_above_hull_meV_per_atom": 0, "band_gap_eV": 0.0, "states_at_fermi_level_per_eV_per_atom": 0.54, "unenhanced_sommerfeld_coefficient_mJ_per_K2_per_mol_of_atoms": 1.28, "density_g_per_cm3": 8.94, "volume_Å3_per_atom": 18.28, "magnetic_order_without_4f_moments": "none", "dimensions_of_bonding": 3, "is_polar": false, "nearest_neighbours_Å": {"Rh–Ge": 2.46, "Pr–Ge": 3.23}, "neighbours": {"Pr": "8 Ge at 3.23 Å and 8 Rh at 3.36 Å", "Rh": "4 Ge at 2.46 Å, 4 Rh at 2.94 Å and 4 Pr at 3.36 Å", "Ge": "4 Rh at 2.46 Å, 1 Ge at 2.66 Å and 4 Pr at 3.23 Å"}, "lowest_mixture_of_other_formulas": [{"formula": "PrRh3Ge2", "space_group": "Imma", "share_of_atoms": 0.436, "formation_energy_eV_per_atom": -0.883, "structure_is_by_analogy": true}, {"formula": "Pr2Rh3Ge5", "space_group": "Ibam", "share_of_atoms": 0.364, "formation_energy_eV_per_atom": -0.865, "structure_is_from": "the Materials Project"}, {"formula": "Pr3Rh4Ge4", "space_group": "Immm", "share_of_atoms": 0.2, "formation_energy_eV_per_atom": -0.961, "structure_is_by_analogy": true}], "energy_above_that_mixture_meV_per_atom": -63}, "measured": ["Measured at an unlisted temperature: a = 4.147 Å and c = 10.440 Å (Felner and Nowik, Journal of Physics and Chemistry of Solids 46, 681, 1985; COD 1537993). The relaxed volume is 1.8% larger. In the measured cell, the relaxed fractional coordinates put every atom within 0.02 Å of its measured place.", "Measured: volume 17.95 Å³/atom (diffraction)."], "notes_on_the_results": {"notes": ["Learned potentials relaxed some other structures of this formula and put them higher, and DFT didn't calculate them, so one may still be lower. The nearest is in space group P4/nmm, and is estimated to lie about 35 meV per atom higher.", "The relaxed crystal is itself among the listed phases, one from the Materials Project, and the Materials Project or the COD lists a sample in its space group.", "No lower state came from starting with parallel or opposed spins."]}, "run_times": {"relaxation_and_ground_state": ["The learned potential PET-OMat, first guess at the structure, which DFT may not use (5 atoms): 9 s on 4 vCPUs (Intel Xeon).", "Our DFT code, r²SCAN single point, 12 runs: from 9 s (5 atoms, 400 k-points, light settings) to 41 s (10 atoms, 200 k-points, spin-polarised, light settings) on 4 vCPUs, summing to 3.8 min.", "Our DFT code, r²SCAN relaxation (5 atoms, 400 k-points, 5 steps): 14 s on 4 vCPUs (AMD EPYC).", "Our DFT code, r²SCAN single point with band energies (5 atoms, 512 k-points, bands at 210 k-points): 19 s on 4 vCPUs (AMD EPYC).", "Together these used 18 vCPU-minutes."]}}